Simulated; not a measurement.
{"material": "amorphous Mg₀.₆La₀.₄O₁.₂ on monolayer MoS₂", "family": "amorphous insulators on monolayer channels", "design": {"channel": "MoS2", "host": "Mg", "guest": "La", "share": 0.4, "nitrogen": 0}, "what": "one periodic stack of amorphous Mg₀.₆La₀.₄O₁.₂ and monolayer MoS₂, with two interfaces", "formula": "La22Mg33Mo12H8O70S24", "method": "A stack is periodic, with one perfect trigonal prismatic sheet of 12 formula units between the two faces of a film of the insulator. The film was melted and quenched alone by the learned potential PET-MAD, with every mass set to 25 u, and four hydrogens on each face, which extra anions balance (two H₂O in an oxide). Restraints kept it within 21 Å, the anions apart, and each hydrogen on an anion near its face. That potential, with D3's dispersion, laid the sheet on the film and set the stack's height. Then r²SCAN+rVV10 relaxed its atoms for up to about eight steps at Γ, and r²SCAN at one other k-point lined up the sheet and the film's middle by the potentials at their atoms. The insulator's edges are medians over 6 cells of the glass alone, which PET-MAD quenched and r²SCAN relaxed. They are from PBE0 with 1/ε∞ of exact exchange, in one snapshot of PET-MAD's zero-point and 300 K vibrations. The sheet is cut from the 2H crystal, as r²SCAN+rVV10 relaxes that. Its edges are the free sheet's in HSE06, each moved as spin–orbit coupling moves r²SCAN's. The code is our DFT code, but for the crystal, the spin–orbit shifts and the glass's ε∞, which are VASP's.", "check_against_measurements": {"summary": "This method failed its check, against 20 barriers for holes by photoemission on MoS₂ and WS₂ of one or more layers. A change of insulator was 1.31 eV off (root mean square), where 0.5 was allowed and predicting no change gives 1.28. The values were 1.0 eV off, and the worst, one each of TiO₂ and ZnO, 2.5 eV. Three changes of channel on silica were 0.95 eV off, against 0.57. Six conduction edges by internal photoemission were from 0.4 eV too low to 1.4 eV too high. These figures are from before hydrogen was tethered to the anions in the melt. The channel's gap, which the barrier for electrons subtracts, is unchecked, as are the density, the permittivity and the bonds.", "properties": {}}, "caveats": ["The barriers rest on the dipoles of the film's faces, which the potential and the assumed amount of hydrogen set, and the standard errors leave that out. The potential feels no long-range field, and nothing keeps a film unpolarised. So a stack's barriers are for the film's middle, between faces whose own can differ by 2 eV. An insulator that is grown on a sheet may meet it quite differently, and its screening of the sheet's gap isn't included.", "A stack has a gap if r²SCAN gives it over 0.3 eV at its one k-point. The others are averaged in, and the mean is unsound if they are the majority.", "By our own rule, a cell is partly crystallised if its cations' strongest Bragg peak is over half a perfect crystal's. Glassy ones have 0.15 to 0.4 of it, and some lie between.", "The hybrid's gaps of these glasses can miss those of real films by about 2 eV either way. Silica's is 9.9 eV against a measured 8.9 (Afanas'ev and Stesmans, 2000).", "The quick quench leaves defects in some films, such as molecules of water, or silicon with under four anions."], "this_stack": {"electron_barrier_ev": 2.887, "hole_barrier_ev": 0.417, "r2scan_gap_at_one_k_point_ev": 1.308}, "mean_of_all_stacks": {"electron_barrier_ev": 3.399, "hole_barrier_ev": -0.094, "percent_with_a_gap": 87.5}, "partly_crystallised": false, "strongest_bragg_peak_of_the_cations": 0.162, "closest_pair_across_without_hydrogen": {"atoms": "S–O", "angstrom": 2.77}, "hydrogens_on_no_anion": 0, "oxygens_with_two_or_more_hydrogens": 0, "quench_ps": 16.2, "structure_from_learned_potential": {"lattice_angstrom": [[11.0, 0.0, 0.0], [-5.5, 9.526, 0.0], [0.0, 0.0, 25.237]], "sites_fractional": [["Mo", 0.1558, 0.6445, 0.055], ["S", 0.8217, 0.3102, 0.9941], ["S", 0.821, 0.3111, 0.1175], ["Mo", 0.3215, 0.9786, 0.0566], ["S", 0.9882, 0.6457, 0.9939], ["S", 0.9873, 0.6418, 0.1153], ["Mo", 0.1546, 0.1461, 0.0586], ["S", 0.8198, 0.809, 0.9972], ["S", 0.8221, 0.8114, 0.1191], ["Mo", 0.3209, 0.4777, 0.0572], ["S", 0.9895, 0.1459, 0.9965], ["S", 0.9872, 0.1465, 0.1195], ["Mo", 0.4883, 0.8125, 0.0567], ["S", 0.1553, 0.4767, 0.9946], ["S", 0.1544, 0.4798, 0.118], ["Mo", 0.4879, 0.311, 0.0566], ["S", 0.1541, 0.9822, 0.9969], ["S", 0.1545, 0.9767, 0.1188], ["Mo", 0.6538, 0.6439, 0.0578], ["S", 0.3205, 0.3107, 0.9955], ["S", 0.3228, 0.3125, 0.119], ["Mo", 0.8214, 0.9791, 0.0578], ["S", 0.488, 0.6436, 0.9958], ["S", 0.487, 0.6461, 0.1191], ["Mo", 0.655, 0.1455, 0.0564], ["S", 0.3229, 0.8128, 0.9943], ["S", 0.3203, 0.8112, 0.1176], ["Mo", 0.821, 0.4759, 0.055], ["S", 0.4878, 0.1453, 0.9948], ["S", 0.4883, 0.1449, 0.1181], ["Mo", 0.9886, 0.8116, 0.0568], ["S", 0.6537, 0.479, 0.9948], ["S", 0.6568, 0.4775, 0.1173], ["Mo", 0.9878, 0.3119, 0.0567], ["S", 0.6566, 0.9799, 0.9954], ["S", 0.6537, 0.9796, 0.1187], ["Mg", 0.5174, 0.841, 0.3391], ["Mg", 0.713, 0.9778, 0.4627], ["O", 0.0708, 0.9396, 0.7323], ["La", 0.2316, 0.5015, 0.5553], ["Mg", 0.9728, 0.0953, 0.5887], ["O", 0.6792, 0.4132, 0.3434], ["Mg", 0.3321, 0.4743, 0.4084], ["Mg", 0.809, 0.8204, 0.5316], ["O", 0.5064, 0.5918, 0.8072], ["La", 0.1655, 0.6331, 0.423], ["O", 0.3043, 0.3295, 0.7244], ["La", 0.736, 0.9915, 0.6943], ["Mg", 0.8113, 0.5539, 0.6739], ["La", 0.4996, 0.4061, 0.4968], ["O", 0.8559, 0.2722, 0.8273], ["La", 0.598, 0.1965, 0.6234], ["O", 0.9287, 0.6281, 0.4114], ["O", 0.0154, 0.1503, 0.7924], ["O", 0.7762, 0.8467, 0.7876], ["O", 0.5521, 0.9626, 0.6417], ["O", 0.5061, 0.8584, 0.4225], ["Mg", 0.1225, 0.2128, 0.2776], ["O", 0.0234, 0.9599, 0.4047], ["La", 0.5884, 0.6139, 0.6202], ["La", 0.3889, 0.565, 0.2694], ["O", 0.0669, 0.5327, 0.866], ["O", 0.3159, 0.3342, 0.3057], ["O", 0.2434, 0.4021, 0.8549], ["O", 0.8754, 0.951, 0.8922], ["O", 0.4101, 0.7977, 0.2696], ["O", 0.2872, 0.2767, 0.4426], ["La", 0.0045, 0.3575, 0.6734], ["O", 0.708, 0.8765, 0.3491], ["O", 0.6392, 0.4577, 0.8598], ["O", 0.1766, 0.1183, 0.2288], ["Mg", 0.4213, 0.7909, 0.4967], ["O", 0.6991, 0.6005, 0.5434], ["O", 0.8025, 0.4412, 0.2362], ["Mg", 0.7764, 0.1014, 0.3459], ["La", 0.7578, 0.0367, 0.8324], ["O", 0.5063, 0.4656, 0.2268], ["O", 0.132, 0.4104, 0.3915], ["O", 0.0961, 0.6014, 0.327], ["O", 0.9806, 0.1325, 0.6716], ["La", 0.7072, 0.6879, 0.8692], ["Mg", 0.3123, 0.5092, 0.7125], ["Mg", 0.4609, 0.3079, 0.7015], ["La", 0.2072, 0.9749, 0.4931], ["Mg", 0.2146, 0.7423, 0.2767], ["Mg", 0.1133, 0.9272, 0.2449], ["O", 0.5586, 0.2167, 0.4356], ["O", 0.5326, 0.5064, 0.4155], ["O", 0.7384, 0.3058, 0.5408], ["O", 0.9756, 0.1415, 0.3305], ["O", 0.3795, 0.4045, 0.576], ["O", 0.7686, 0.2212, 0.6812], ["Mg", 0.3154, 0.2054, 0.5962], ["Mg", 0.4872, 0.0216, 0.4039], ["O", 0.7355, 0.8089, 0.4603], ["O", 0.9149, 0.716, 0.8283], ["O", 0.336, 0.5865, 0.4715], ["O", 0.4228, 0.6311, 0.3535], ["O", 0.1284, 0.0509, 0.5833], ["O", 0.5515, 0.2831, 0.7628], ["O", 0.5815, 0.9879, 0.5165], ["O", 0.3655, 0.1299, 0.6613], ["Mg", 0.8922, 0.2652, 0.5246], ["Mg", 0.063, 0.3437, 0.8165], ["O", 0.2882, 0.9594, 0.4101], ["O", 0.4885, 0.6866, 0.6948], ["O", 0.9026, 0.0892, 0.5118], ["La", 0.3289, 0.6315, 0.8414], ["O", 0.7487, 0.6829, 0.6983], ["Mg", 0.5893, 0.715, 0.4063], ["Mg", 0.0813, 0.712, 0.8524], ["La", 0.8877, 0.6063, 0.307], ["O", 0.5945, 0.9868, 0.767], ["Mg", 0.3825, 0.7563, 0.6499], ["O", 0.0684, 0.7306, 0.2287], ["La", 0.9128, 0.5817, 0.5371], ["O", 0.5768, 0.0486, 0.3338], ["O", 0.8435, 0.305, 0.3275], ["O", 0.8032, 0.1546, 0.4232], ["O", 0.2255, 0.5453, 0.6478], ["Mg", 0.1138, 0.1455, 0.7266], ["Mg", 0.043, 0.3977, 0.3237], ["Mg", 0.6859, 0.2892, 0.2862], ["O", 0.2384, 0.7734, 0.8018], ["Mg", 0.3748, 0.2579, 0.237], ["Mg", 0.1454, 0.9218, 0.3576], ["La", 0.4076, 0.3409, 0.8248], ["Mg", 0.6099, 0.9082, 0.5784], ["Mg", 0.4427, 0.0037, 0.2766], ["O", 0.2602, 0.8154, 0.6888], ["Mg", 0.8971, 0.7602, 0.7525], ["O", 0.1579, 0.4923, 0.7578], ["La", 0.0431, 0.1824, 0.429], ["O", 0.0157, 0.3045, 0.5857], ["O", 0.2504, 0.9279, 0.2955], ["Mg", 0.1404, 0.6596, 0.7386], ["Mg", 0.8918, 0.7772, 0.4376], ["Mg", 0.6178, 0.6968, 0.748], ["O", 0.771, 0.8905, 0.5991], ["O", 0.9734, 0.8082, 0.5094], ["O", 0.0039, 0.452, 0.4872], ["O", 0.9763, 0.8439, 0.3045], ["O", 0.9329, 0.5805, 0.7344], ["O", 0.296, 0.0979, 0.8158], ["O", 0.4231, 0.1661, 0.5423], ["Mg", 0.9005, 0.9405, 0.3402], ["La", 0.1181, 0.8866, 0.6477], ["La", 0.7996, 0.3634, 0.412], ["La", 0.3907, 0.0017, 0.7569], ["O", 0.4929, 0.1962, 0.2669], ["O", 0.1463, 0.8713, 0.8974], ["O", 0.9615, 0.6447, 0.6214], ["La", 0.0657, 0.9858, 0.8334], ["O", 0.4479, 0.7198, 0.575], ["La", 0.7745, 0.4131, 0.8012], ["O", 0.5592, 0.8128, 0.8809], ["O", 0.1303, 0.3948, 0.2544], ["O", 0.618, 0.4143, 0.651], ["O", 0.2278, 0.7731, 0.5051], ["La", 0.4501, 0.2872, 0.3629], ["Mg", 0.574, 0.1562, 0.5057], ["H", 0.0781, 0.3952, 0.2239], ["H", 0.7855, 0.4356, 0.1989], ["H", 0.5829, 0.4934, 0.2025], ["H", 0.0332, 0.6755, 0.197], ["H", 0.5578, 0.8423, 0.9168], ["H", 0.8938, 0.9821, 0.9285], ["H", 0.0272, 0.4808, 0.8981], ["H", 0.2444, 0.9273, 0.9051]]}, "structure_after_r2scan": {"lattice_angstrom": [[11.0, 0.0, 0.0], [-5.5, 9.526, 0.0], [0.0, 0.0, 25.237]], "sites_fractional": [["Mo", 0.0974, 0.6215, 0.0568], ["S", 0.7628, 0.2847, 0.9954], ["S", 0.7613, 0.2887, 0.1196], ["Mo", 0.2619, 0.9534, 0.0582], ["S", 0.9311, 0.6229, 0.9941], ["S", 0.9283, 0.6188, 0.1172], ["Mo", 0.0962, 0.1211, 0.0606], ["S", 0.7602, 0.7866, 0.9972], ["S", 0.7623, 0.7852, 0.1206], ["Mo", 0.2628, 0.4533, 0.0588], ["S", 0.9299, 0.1217, 0.9986], ["S", 0.9288, 0.1215, 0.1221], ["Mo", 0.4295, 0.787, 0.0586], ["S", 0.0959, 0.4515, 0.9968], ["S", 0.096, 0.4561, 0.1201], ["Mo", 0.4289, 0.287, 0.058], ["S", 0.096, 0.9573, 0.9977], ["S", 0.0947, 0.9514, 0.1209], ["Mo", 0.595, 0.619, 0.0584], ["S", 0.2606, 0.2857, 0.997], ["S", 0.2646, 0.2885, 0.1213], ["Mo", 0.7627, 0.9542, 0.0597], ["S", 0.4276, 0.619, 0.9965], ["S", 0.4297, 0.6203, 0.1209], ["Mo", 0.5952, 0.1211, 0.0584], ["S", 0.2652, 0.7887, 0.9956], ["S", 0.2628, 0.7866, 0.1197], ["Mo", 0.7627, 0.4532, 0.0555], ["S", 0.4283, 0.12, 0.9961], ["S", 0.428, 0.1202, 0.1202], ["Mo", 0.9293, 0.7877, 0.0576], ["S", 0.5938, 0.4535, 0.995], ["S", 0.5995, 0.4531, 0.1181], ["Mo", 0.9288, 0.2875, 0.0591], ["S", 0.5973, 0.9553, 0.9977], ["S", 0.595, 0.9546, 0.1209], ["Mg", 0.5344, 0.8426, 0.3374], ["Mg", 0.7291, 0.9897, 0.4629], ["O", 0.083, 0.945, 0.7285], ["La", 0.2501, 0.5084, 0.5554], ["Mg", 0.9876, 0.1095, 0.5878], ["O", 0.678, 0.4168, 0.3388], ["Mg", 0.3497, 0.4889, 0.4136], ["Mg", 0.8247, 0.8262, 0.5332], ["O", 0.5285, 0.5978, 0.808], ["La", 0.1771, 0.6433, 0.4224], ["O", 0.3234, 0.3343, 0.7255], ["La", 0.7642, 0.0162, 0.6954], ["Mg", 0.822, 0.5515, 0.6736], ["La", 0.5272, 0.4124, 0.5025], ["O", 0.8888, 0.288, 0.8343], ["La", 0.6098, 0.1996, 0.6204], ["O", 0.9351, 0.6381, 0.4074], ["O", 0.0254, 0.1518, 0.7883], ["O", 0.7976, 0.8533, 0.7888], ["O", 0.5701, 0.9718, 0.6444], ["O", 0.5244, 0.8657, 0.4235], ["Mg", 0.1335, 0.2145, 0.2732], ["O", 0.045, 0.9733, 0.4028], ["La", 0.6017, 0.6206, 0.6222], ["La", 0.4021, 0.5602, 0.271], ["O", 0.109, 0.5644, 0.879], ["O", 0.3264, 0.3228, 0.3019], ["O", 0.2605, 0.4042, 0.8547], ["O", 0.9032, 0.9536, 0.8939], ["O", 0.4223, 0.7938, 0.2677], ["O", 0.3026, 0.2886, 0.4449], ["La", 0.0173, 0.3897, 0.6695], ["O", 0.7265, 0.8868, 0.3496], ["O", 0.6619, 0.4625, 0.8608], ["O", 0.1881, 0.1189, 0.2229], ["Mg", 0.4352, 0.8008, 0.4988], ["O", 0.7176, 0.6119, 0.5461], ["O", 0.7948, 0.4641, 0.2331], ["Mg", 0.787, 0.1101, 0.3443], ["La", 0.7826, 0.0459, 0.835], ["O", 0.5145, 0.4618, 0.2211], ["O", 0.155, 0.4199, 0.3886], ["O", 0.1065, 0.6056, 0.3255], ["O", 0.0004, 0.1605, 0.6687], ["La", 0.7303, 0.6942, 0.8672], ["Mg", 0.3275, 0.5123, 0.7129], ["Mg", 0.4785, 0.3121, 0.7009], ["La", 0.2197, 0.9776, 0.4932], ["Mg", 0.2275, 0.7446, 0.2752], ["Mg", 0.1266, 0.9297, 0.2438], ["O", 0.5533, 0.2052, 0.4317], ["O", 0.5517, 0.5173, 0.4215], ["O", 0.7425, 0.3238, 0.5288], ["O", 0.9882, 0.1528, 0.3271], ["O", 0.3947, 0.4086, 0.5764], ["O", 0.7819, 0.238, 0.6808], ["Mg", 0.3271, 0.2084, 0.5969], ["Mg", 0.486, 0.0133, 0.3999], ["O", 0.7558, 0.8241, 0.4616], ["O", 0.9407, 0.7235, 0.8275], ["O", 0.3459, 0.6009, 0.4723], ["O", 0.4484, 0.6332, 0.3535], ["O", 0.1394, 0.0552, 0.5853], ["O", 0.5717, 0.2907, 0.7625], ["O", 0.6006, 0.9985, 0.519], ["O", 0.3835, 0.1332, 0.6609], ["Mg", 0.9012, 0.278, 0.5196], ["Mg", 0.0865, 0.3439, 0.8135], ["O", 0.2817, 0.9204, 0.4105], ["O", 0.5038, 0.6932, 0.6969], ["O", 0.9248, 0.1098, 0.5103], ["La", 0.3475, 0.6363, 0.8419], ["O", 0.7616, 0.6816, 0.6992], ["Mg", 0.6088, 0.7271, 0.4087], ["Mg", 0.1086, 0.7307, 0.8579], ["La", 0.8991, 0.6113, 0.3089], ["O", 0.624, 0.0079, 0.7711], ["Mg", 0.4001, 0.7629, 0.6516], ["O", 0.0881, 0.7369, 0.2241], ["La", 0.9339, 0.5901, 0.5359], ["O", 0.5841, 0.0475, 0.3317], ["O", 0.8518, 0.3159, 0.3249], ["O", 0.816, 0.1658, 0.4218], ["O", 0.2497, 0.5504, 0.6472], ["Mg", 0.1291, 0.1568, 0.7215], ["Mg", 0.0529, 0.3985, 0.3232], ["Mg", 0.693, 0.2972, 0.2817], ["O", 0.2611, 0.7854, 0.8052], ["Mg", 0.3895, 0.2512, 0.2367], ["Mg", 0.1567, 0.9184, 0.3562], ["La", 0.4299, 0.3471, 0.8234], ["Mg", 0.6271, 0.9161, 0.5806], ["Mg", 0.46, 0.0029, 0.2715], ["O", 0.2758, 0.8182, 0.6909], ["Mg", 0.9136, 0.7609, 0.7514], ["O", 0.1774, 0.5022, 0.7593], ["La", 0.0591, 0.1945, 0.4276], ["O", 0.0188, 0.3307, 0.5827], ["O", 0.268, 0.9352, 0.2933], ["Mg", 0.1575, 0.6697, 0.7433], ["Mg", 0.9087, 0.7919, 0.4366], ["Mg", 0.6366, 0.7075, 0.7486], ["O", 0.7917, 0.9051, 0.5998], ["O", 0.9884, 0.8156, 0.5087], ["O", 0.009, 0.459, 0.4794], ["O", 0.9904, 0.8509, 0.3027], ["O", 0.9486, 0.5809, 0.7341], ["O", 0.3168, 0.102, 0.8161], ["O", 0.4327, 0.1661, 0.5421], ["Mg", 0.9187, 0.9526, 0.3387], ["La", 0.1354, 0.8864, 0.6463], ["La", 0.8027, 0.3681, 0.4115], ["La", 0.4145, 0.0101, 0.756], ["O", 0.5199, 0.1863, 0.2449], ["O", 0.1701, 0.8977, 0.9003], ["O", 0.9781, 0.6327, 0.6224], ["La", 0.0832, 0.9921, 0.8276], ["O", 0.4666, 0.7288, 0.5758], ["La", 0.7937, 0.4142, 0.8011], ["O", 0.58, 0.8149, 0.8833], ["O", 0.144, 0.399, 0.2529], ["O", 0.6295, 0.4161, 0.6486], ["O", 0.2358, 0.7769, 0.5117], ["La", 0.4568, 0.3047, 0.3698], ["Mg", 0.5796, 0.1553, 0.5022], ["H", 0.0958, 0.4086, 0.2227], ["H", 0.8019, 0.4404, 0.1971], ["H", 0.6078, 0.4733, 0.2214], ["H", 0.0282, 0.6678, 0.1988], ["H", 0.5765, 0.8472, 0.9185], ["H", 0.9408, 0.9881, 0.9285], ["H", 0.0435, 0.4783, 0.8961], ["H", 0.2698, 0.9597, 0.8973]]}, "definitions": "The barrier for holes is the channel's valence edge less the insulator's, and that for electrons is the insulator's conduction edge less the channel's. By our own rule, the glass's valence edge passes over one filled level for every 20 anions, which in oxides usually puts it 0.2 to 0.7 eV under the highest, and with nitrogen can put it further. Its conduction edge passes over up to as many empty levels that are spread over fewer than ten atoms.", "run_times": ["r²SCAN and HSE06 on the channel in our DFT code, 2 runs (3 to 12 atoms): 8 to 30 s each on 16 vCPUs (AMD EPYC, Intel Xeon).", "melt, quench and vibrations of the glass with PET-MAD, 6 runs (110 atoms): 2,169 to 2,348 s each on 4 vCPUs (AMD EPYC).", "r²SCAN relaxation of the glass in our DFT code, 6 runs (110 atoms): 108 to 551 s each on 16 vCPUs (AMD EPYC).", "levels of the glass in our DFT code, once with HSE06 and twice with dielectric-dependent PBE0, 6 runs (110 atoms): 311 to 497 s each on 16 vCPUs (AMD EPYC).", "melt and quench of the film with PET-MAD, 16 runs (133 atoms): 768 to 2,721 s each on 4 vCPUs (AMD EPYC, Intel Xeon).", "relaxation of the sheet on the film with PET-MAD and D3, 16 runs (169 atoms): 259 to 857 s each on 4 vCPUs (AMD EPYC, Intel Xeon).", "r²SCAN+rVV10 relaxation of the stack in our DFT code, 16 runs (169 atoms): 80 to 221 s each on 16 vCPUs (AMD EPYC, Intel Xeon)."]}